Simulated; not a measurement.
{"formula": "RbClO4", "space_group": "Pnma", "property": "relaxed structure and formation energy", "method": {"name": "r²SCAN", "program": "dft", "known_error": "On oxides and halides in our tests, it missed measured formation enthalpies by 0.07 eV per atom and volumes by 1% on average. Its competing phases and elements may have used one too. Put on one zero, their energies agreed within 0.13 meV per atom in nine of ten, but about one magnetic run in fifty ended in another state."}, "notes": ["The hull is built from a list of measured and predicted phases of these elements, in the same method. Most of those were relaxed by a learned potential and then loosely by DFT, which in a few left the potential's cell as it was.", "A label such as O1 counts that element's sites, in the structure's order.", "The formation energy is relative to bcc Rb, Cl₂ molecules and O₂ molecules.", "The gap in r²SCAN is typically 20 to 30% too narrow, by our tests."], "structure": {"cell": {"a": 9.263, "b": 5.772, "c": 7.482}, "sites": [["Rb", "4c", 0.182, 0.25, 0.1608], ["Cl", "4c", 0.0685, 0.25, 0.6901], ["O", "4c", 0.1859, 0.25, 0.5623], ["O", "4c", 0.4312, 0.25, 0.9005], ["O", "8d", 0.0799, 0.0455, 0.8028]], "relaxed_in": "r²SCAN", "before_relaxation": {"source": "a measured one from the Crystallography Open Database", "space_group": "Pnma", "cell": {"a": 9.269, "b": 5.814, "c": 7.49}, "sites": [["Rb", "4c", 0.1844, 0.25, 0.1587], ["Cl", "4c", 0.064, 0.25, 0.69], ["O", "4c", 0.187, 0.25, 0.543], ["O", "4c", 0.408, 0.25, 0.888], ["O", "8d", 0.079, 0.034, 0.813]]}}, "values": {"formation_energy_eV_per_atom": -0.742, "energy_above_hull_meV_per_atom": 19, "cohesive_energy_eV_per_atom": 2.98, "band_gap_eV": 6.65, "gap_is_direct": false, "least_direct_gap_eV": 6.67, "density_g_per_cm3": 3.07, "volume_Å3_per_atom": 16.67, "magnetic_order": "none", "dimensions_of_bonding": 3, "is_polar": false, "nearest_neighbours_Å": {"Cl–O": 1.44, "Rb–O": 2.98}, "neighbours": {"Rb": "10 O at 2.98 to 3.22 Å [2 more O at 3.56 Å]", "Cl": "4 O (1 at 1.44 and 3 at 1.45 Å)", "O1": "1 Cl at 1.45 Å and 3 Rb (1 at 3.00 and 2 at 3.22 Å)", "O2": "1 Cl at 1.44 Å and 1 Rb at 3.02 Å", "O3": "1 Cl at 1.45 Å and 3 Rb (2 at 2.98 and 1 at 3.08 Å)"}, "lowest_mixture_of_other_formulas": [{"formula": "O2", "space_group": "C2/m", "share_of_atoms": 0.667, "formation_energy_eV_per_atom": -0.028, "structure_is_from": "the Materials Project"}, {"formula": "RbCl", "space_group": "Fm-3m", "share_of_atoms": 0.333, "formation_energy_eV_per_atom": -2.225, "structure_is_from": "the Materials Project"}], "energy_above_that_mixture_meV_per_atom": 19}, "measured": ["Measured at an unlisted temperature: a = 9.269 Å, b = 5.814 Å and c = 7.490 Å (The Structure of Crystals 3, 46, 1951; COD 5910290). The relaxed volume is 0.9% smaller. In the measured cell, the relaxed fractional coordinates put every atom within 0.24 Å of its measured place. One Cl atom's 4 nearest O in the measured crystal lie at a mean of 1.57 Å, and in the relaxed one the same atoms lie at a mean of 1.45 Å. Either the calculation or the measurement may be at fault, since published coordinates are often much less sure than the cell.", "The measured enthalpy of formation is −0.755 eV per atom, at 298 K, taken here to be of the form with space group Pnma (quoted by the CRC Handbook of Chemistry and Physics, 2000).", "The measured quadrupole coupling of its Rb atoms is 3.3 MHz, for ⁸⁷Rb, by nuclear magnetic resonance, on a single crystal (quoted by Bräuniger, Molecules, 2024).", "The measured asymmetry of the field gradient of its Rb atoms is 0.21, by nuclear magnetic resonance, on a single crystal (quoted by Bräuniger, Molecules, 2024).", "A measured enthalpy of formation is usually for about 298 K, and from the elements in their standard states. It includes zero-point motion and the heat that the compound and its elements take up from 0 K, which a calculated formation energy leaves out.", "Measured: density 3.014 g/cm³ (orthorhombic, single crystal).", "Measured: density 3.04 g/cm³ (298 K).", "Measured: formation enthalpy -437.2 kJ/mol (298.15 K, evaluated thermochemical table).", "Measured: formation enthalpy -104.5 kcal/mol (298 K).", "Measured: formation enthalpy -437 kJ/mol (at 298 K).", "Measured: volume 16.82 Å³/atom (diffraction)."], "notes_on_the_results": {"notes": ["DFT reaches this structure both by itself and after a learned potential has taken the relaxation's first steps. No distortion of lower symmetry was looked for, except any that an order of spins or orbitals brings, so the crystal may be unstable against one.", "Another structure of this formula, one built by analogy in space group I4_1/amd, lies 9 meV per atom above the crystal.", "The relaxed crystal is itself among the listed phases, one from the Materials Project, and the Materials Project or the COD lists a sample in its space group.", "No moments survive from a start with parallel spins.", "The band gap is indirect, from a point near k = (0, 0, 0.32) to Γ. At their nearest, the two edges' k-points lie 0.27 Å⁻¹ apart. The least direct gap lies at Γ. Here k is in the reciprocal axes of the conventional cell."]}, "run_times": {"relaxation_and_ground_state": ["r²SCAN single point, 3 runs (24 atoms): from 17 s (24 k-points, spin-polarised) to 42 s (96 k-points) on 4 vCPUs (AMD EPYC), summing to 76 s.", "r²SCAN relaxation, 2 runs (24 atoms, 24 k-points): 11 s (7 steps) and 18 s (5 steps) on 16 vCPUs.", "r²SCAN single point with band energies, 2 runs (24 atoms, 24 k-points): 7 s (bands at 22 k-points) and 11 s (bands at 57 k-points) on 16 vCPUs (AMD EPYC).", "Together these used 18 vCPU-minutes."]}}